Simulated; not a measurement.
{"formula": "NiTe", "space_group": "R-3m", "property": "one free layer's structure and bands, and the energy to peel it off the crystal", "method": {"name": "r²SCAN+rVV10", "program": "dft", "known_error": "In our tests its exfoliation energies lay within the wide scatter of measurements for three crystals and 35% under the one measurement for a fourth, and of gapless layers only graphene has been compared, whose work function it put 0.3 eV too low."}, "notes": ["The layer's values leave out spin–orbit coupling.", "The shortest contact between the crystal's layers is Te–Te.", "The layer was relaxed with about 14 Å of vacuum between its images, keeping its symmetry, and wasn't tested for distortions or unstable vibrations. Its cell is converged to about 0.3% by its stress, with any steps made between relaxations in fixed cells.", "The space group and the ground state are the bulk crystal's, as are the sizes of the errors in the later notes, though their warnings about the method hold for the layer too.", "The remaining notes are on the crystal's structure and ground state.", "A real form can lie above another if it is made at high pressure or temperature. DFT can also misrank two forms, as r²SCAN puts rutile above anatase, and hcp Co above bcc."], "caution": "The crystal's structure or ground state is in some doubt; see the notes after the results.", "values": {"exfoliation_energy_meV_per_Å2": 36.6, "exfoliation_energy_meV_per_atom": 116, "layer_band_gap_eV": 0.0, "layer_states_at_fermi_level_per_eV_per_atom": 0.7, "layer_work_function_eV": 4.76, "layer_magnetic_order": "none", "layer_thickness_between_outermost_nuclei_Å": 3.73, "layer_strain_when_freed_percent": -1.5, "layer_spacing_in_the_crystal_Å": 6.64, "shortest_contact_between_layers_Å": 3.73}, "structure": {"free_layer": {"layer_group_in_its_standard_setting": "p-3m1", "cell": {"a": 3.765, "b": 3.765, "gamma": 120.0}, "columns": ["element", "x", "y", "height_Å"], "atoms": [["Ni", 0.6667, 0.3333, -0.674], ["Ni", 0.3333, 0.6667, 0.674], ["Te", 0.3333, 0.6667, -1.866], ["Te", 0.6667, 0.3333, 1.866]], "relaxed_in": "r²SCAN+rVV10"}, "bulk_crystal": {"cell": {"a": 3.821, "c": 19.919}, "sites": [["Ni", "6c", 0, 0, 0.1316], ["Te", "6c", 0, 0, 0.2577]], "relaxed_in": "r²SCAN+rVV10", "starting_structure": "a calculated one from the Materials Project"}}, "ground_state": {"method": "r²SCAN+rVV10", "program": "dft", "energy_above_hull_meV_per_atom": 26, "magnetic_order": "none"}, "notes_on_the_results": {"notes": ["The remaining notes are on the crystal's structure and ground state.", "The crystal lies 26 meV per atom above another structure of this formula, one built by analogy with a form of NiSe, in space group R3m."]}, "run_times": {"this_property": ["r²SCAN+rVV10 single point, 9 runs (4 atoms): from 7 s (225 k-points, cell with vacuum) to 27 s (2,250 k-points) on 4 vCPUs (AMD EPYC), summing to 2.0 min.", "r²SCAN+rVV10 single point (4 atoms, 2,250 k-points): 12 s on 16 vCPUs (AMD EPYC).", "r²SCAN+rVV10 relaxation in a fixed cell, 5 runs (4 atoms, 225 k-points, cell with vacuum): from 8 s to 11 s (both of those: 4 steps) on 4 vCPUs (AMD EPYC), summing to 50 s.", "r²SCAN+rVV10 single point with band energies (4 atoms, 225 k-points, bands at 115 k-points, cell with vacuum): 14 s on 4 vCPUs (AMD EPYC).", "Together these used 16 vCPU-minutes."]}}